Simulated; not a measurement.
{"formula": "MgNi2P2", "space_group": "I4/mmm", "property": "Bader charges", "method": {"name": "r²SCAN, with Bader's analysis of the density", "program": "our DFT code", "known_error": "In our tests on over 100 crystals, our DFT code's and VASP's mean charges of an element differed by 0.01 e in the median, and by about 0.3 e at most, in perchlorates, where our DFT code's match a calculation with all the electrons."}, "notes": ["A Bader charge is not an oxidation state: in a salt it's usually smaller, and in an alloy it also counts how the atoms share the space.", "Our own script averages the atoms' charges, and gives any maximum of the density on a bond between two like atoms of a non-metal or metalloid to those atoms.", "Electrons between the atoms, as in an electride, count as an atom's unless the density has a maximum there."], "values": {"mean_charges_e": {"Mg": 1.68, "Ni": -0.08, "P": -0.76}, "mean_basin_volumes_Å3": {"Mg": 5.8, "Ni": 12.3, "P": 17.5}}, "structure": {"cell": {"a": 3.817, "c": 8.996}, "sites": [["Mg", "2a", 0, 0, 0], ["Ni", "4d", 0, 0.5, 0.25], ["P", "4e", 0, 0, 0.3792]], "relaxed_in": "r²SCAN", "starting_structure": "a calculated one from the Alexandria database"}, "ground_state": {"method": "r²SCAN", "program": "our DFT code", "energy_above_hull_meV_per_atom": 22, "magnetic_order": "none"}, "run_times": {"this_property": ["Our DFT code, r²SCAN single point with Bader charges (5 atoms, 1,600 k-points): 15 s on 4 vCPUs (AMD EPYC)."]}}